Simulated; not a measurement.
{"formula": "Y12Co6Au", "space_group": "Im-3", "property": "Bader charges", "method": {"name": "r²SCAN, with Bader's analysis of the density", "program": "our DFT code", "known_error": "In our tests on over 100 crystals, our DFT code's and VASP's mean charges of an element differed by 0.01 e in the median, and by about 0.3 e at most, in perchlorates, where our DFT code's match a calculation with all the electrons."}, "notes": ["A Bader charge is not an oxidation state: in a salt it's usually smaller, and in an alloy it also counts how the atoms share the space.", "Our own script averages the atoms' charges, and gives any maximum of the density on a bond between two like atoms of a non-metal or metalloid to those atoms.", "The values leave out spin–orbit coupling.", "The remaining notes are on the crystal's structure and ground state.", "r²SCAN puts the magnetic metals Cr, Fe and Co too low in energy beside many of their compounds, so one that has been made can seem unstable, most of all where that element is among its competing phases.", "r²SCAN can give a metal moments that are too large, or that the real one lacks, and can choose the wrong order."], "caution": "Some of these results are doubtful; see the notes after them.", "values": {"mean_charges_e": null}, "structure": {"cell": {"a": 9.66}, "sites": [["Y", "24g", 0, 0.1916, 0.3002], ["Co", "12e", 0.1118, 0, 0.5], ["Au", "2a", 0, 0, 0]], "relaxed_in": "r²SCAN", "starting_structure": "a calculated one from the Alexandria database"}, "ground_state": {"method": "r²SCAN", "program": "our DFT code", "energy_above_hull_meV_per_atom": 52, "magnetic_order": "ferrimagnetic"}, "notes_on_the_results": {"notes": ["A run for this analysis departs from the ground state's: a moment differs by 0.19 μB. So one of the two isn't converged, or they are in different states. For that reason its figures, which follow, don't count as the crystal's values.", "Bader charges, in e, as each element's mean: Y +1.24, Co −1.82 and Au −2.52.", "The density has maxima away from the nuclei, whose 1.47 electrons per formula unit belong to no atom.", "The atoms' regions have mean volumes, in Å³, of: Y 19.8, Co 25.6 and Au 44.3. They leave out 3% of the cell, where the density is under 0.001 electrons per bohr³ or belongs to no atom."]}, "run_times": {"this_property": ["Our DFT code, r²SCAN single point with Bader charges (19 atoms, 6×6×6 k-mesh, spin-polarised): 83 s on 16 vCPUs (Intel Xeon)."]}}